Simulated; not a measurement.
{"formula": "CaAu2F8", "space_group": "P4/mcc", "property": "band gap", "method": {"name": "HSE06, without phonons or spin–orbit coupling, but for the values that name the coupling", "program": "dft", "known_error": "In our one test on a compound with trivalent Cu, Ag or Au, the mixed-valent AgO, HSE06's gap was a few tenths of an eV narrower than the measured one, though it often overstates other metals' gaps between d levels."}, "notes": ["If this gap lies between the filled and the empty d levels of Au, excitations within that shell can absorb light far below it.", "The change that spin–orbit coupling makes to the gap is from HSE06 made self-consistent with it."], "values": {"band_gap_eV": 4.3, "gap_type": "direct", "valence_top_at": "M", "conduction_bottom_at": "M", "least_direct_gap_eV": 4.3, "band_gap_with_spin_orbit_eV": 4.24, "least_direct_gap_with_spin_orbit_eV": 4.24}, "structure": {"cell": {"a": 5.806, "c": 10.513}, "sites": [["Ca", "2a", 0, 0, 0.25], ["Au", "4e", 0, 0.5, 0], ["F", "16n", 0.1417, 0.3072, 0.1278]], "relaxed_in": "r²SCAN", "starting_structure": "a guess, made by putting other elements into another crystal's structure, and relaxing or resizing it with learned potentials"}, "ground_state": {"method": "r²SCAN", "program": "dft", "energy_above_hull_meV_per_atom": 0, "band_gap_eV": 2.64, "band_gap_with_spin_orbit_eV": 2.55, "magnetic_order": "none"}, "notes_on_the_results": {"notes": ["In hindsight, the test on AgO probably shows no error of HSE06's."]}, "run_times": {"this_property": ["HSE06 single point (22 atoms, 32 k-points): 14 s on 16 vCPUs (AMD EPYC).", "HSE06 single point with band energies (22 atoms, 18 k-points, bands at 1 k-point): 11 s on 16 vCPUs (AMD EPYC).", "HSE06+SOC single point with band energies (22 atoms, 18 k-points, bands at 1 k-point): 48 s on 32 vCPUs (AMD EPYC).", "Together these used 32 vCPU-minutes."]}}